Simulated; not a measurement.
{"formula": "LiBaCuAs2", "space_group": "I-4m2", "property": "relaxed structure and formation energy", "method": {"name": "r²SCAN", "program": "dft", "known_error": "On compounds other than oxides and halides in our tests, it missed measured formation enthalpies by 0.06 eV per atom and volumes by 1.6% on average. Its competing phases and elements may have used any of our builds. Put on one zero, their energies agreed within 0.13 meV per atom in nine of ten, but about one magnetic run in fifty ended in another state."}, "notes": ["A learned potential took the relaxation's first steps, and DFT finished it. No distortion of lower symmetry was looked for, except any that an order of spins or orbitals brings, so the crystal may be unstable against one.", "The hull is built from a list of measured and predicted phases of these elements, in the same method. Most of those were relaxed by a learned potential and then loosely by DFT, which in a few left the potential's cell as it was.", "In our tests the cohesive energies of 22 transition metals missed by 0.4 eV per atom on average, and a compound carries its elements' errors in proportion.", "The states at the Fermi level are averaged over about 0.1 eV.", "The formation energy is relative to bcc Li, bcc Ba, fcc Cu and black As (not its usual form).", "Our list of phases has no other structure of this formula, so none was compared."], "values": {"formation_energy_eV_per_atom": -0.82, "energy_above_hull_meV_per_atom": 6, "cohesive_energy_eV_per_atom": 3.47, "band_gap_eV": 0.0, "states_at_fermi_level_per_eV_per_atom": 0.11, "unenhanced_sommerfeld_coefficient_mJ_per_K2_per_mol_of_atoms": 0.26, "density_g_per_cm3": 5.76, "volume_Å3_per_atom": 20.64, "magnetic_order": "none", "dimensions_of_bonding": 3, "is_polar": false, "nearest_neighbours_Å": {"Cu–As": 2.58, "Li–As": 2.58, "Ba–As": 3.41}, "neighbours": {"Li": "4 As at 2.58 Å and 4 Cu at 3.16 Å [LiAs₄ tetrahedron, angles 104 to 120°]", "Ba": "8 As at 3.41 Å, 4 Li at 3.42 Å and 4 Cu at 3.42 Å [2 more As at 3.88 Å]", "Cu": "4 As at 2.58 Å and 4 Li at 3.16 Å [CuAs₄ tetrahedron, angles 104 to 120°]", "As": "2 Li at 2.58 Å, 2 Cu at 2.58 Å, 1 As at 2.61 Å and 4 Ba at 3.41 Å"}, "lowest_mixture_of_other_formulas": [{"formula": "Li2BaAs2", "space_group": "I4/mmm", "share_of_atoms": 0.5, "formation_energy_eV_per_atom": -1.029, "structure_is_from": "OQMD"}, {"formula": "Ba2Cu3As4", "space_group": "Ibam", "share_of_atoms": 0.45, "formation_energy_eV_per_atom": -0.692, "structure_is_by_analogy": true}, {"formula": "Cu", "share_of_atoms": 0.05}], "energy_above_that_mixture_meV_per_atom": 6}, "structure": {"cell": {"a": 4.463, "c": 10.361}, "sites": [["Li", "2a", 0, 0, 0], ["Ba", "2c", 0, 0.5, 0.25], ["Cu", "2b", 0, 0, 0.5], ["As", "4f", 0, 0.5, 0.6241]], "relaxed_in": "r²SCAN", "before_relaxation": {"source": "a calculated one from the Alexandria database", "space_group": "I-4m2", "cell": {"a": 4.488, "c": 10.527}, "sites": [["Li", "2a", 0, 0, 0], ["Ba", "2c", 0, 0.5, 0.25], ["Cu", "2b", 0, 0, 0.5], ["As", "4f", 0, 0.5, 0.6234]]}}, "notes_on_the_results": {"notes": ["Through its 4 As, Li shares edges with 4 Ba and 4 Cu, and corners with 4 Li (Li–As–Li 120°) and 8 Ba. Through its 8 As, Ba shares faces with 4 Ba, edges with 4 Li, 4 Ba and 4 Cu, and corners with 8 Li and 8 Cu. Through its 4 As, Cu shares edges with 4 Li and 4 Ba, and corners with 8 Ba and 4 Cu (Cu–As–Cu 120°).", "The relaxed crystal is itself among the listed phases, one from Alexandria.", "No moments survive from a start with parallel spins.", "It has no gap, as the valence and conduction bands overlap, by at least 0.33 eV."]}, "run_times": {"relaxation_and_ground_state": ["The learned potential PET-MAD, first guess at the structure, which DFT may not use (5 atoms): 12 s on 4 vCPUs (AMD EPYC).", "r²SCAN single point, 4 runs (5 atoms): from 4 s (75 k-points, spin-polarised) to 7 s (864 k-points) on 4 vCPUs (AMD EPYC), summing to 21 s.", "r²SCAN relaxation (5 atoms, 400 k-points, 5 steps): 23 s on 4 vCPUs (Intel Xeon).", "r²SCAN single point with band energies, 3 runs (5 atoms, 512 k-points): from 6 s (bands at 20 k-points) to 13 s (bands at 199 k-points) on 4 vCPUs (AMD EPYC), summing to 25 s.", "r²SCAN single point with band energies (5 atoms, 512 k-points, bands at 626 k-points): 15 s on 16 vCPUs (Intel Xeon).", "Together these used 9.4 vCPU-minutes."]}}